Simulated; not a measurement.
{"formula": "BiZrS2", "space_group": "R-3m", "property": "electric field gradients and quadrupole couplings", "method": {"name": "r²SCAN", "program": "dft", "known_error": "In our tests on 74 crystals, 83 quadrupole couplings of various elements lay typically 10% from the measured ones, and within 25% four times in five, though small ones can be far off."}, "notes": ["The gradients are for atoms at rest. Vzz is the tensor's principal value of largest size. A coupling is the size of eQVzz/h, for the isotope's tabulated quadrupole moment Q (Stone, IAEA, INDC(NDS)-0833, 2021, and for Bi arXiv:2503.19488). The gradients are calculated with harder PAW data than usual, which can change the gradients at elements other than Bi by about a tenth.", "Spin–orbit coupling is left out, which can move the gradients at and beside Bi. In our tests it moved some heavy elements' by next to nothing, and Bi's in Bi₂Se₃ by over half."], "caution": "Some of these results are doubtful; see the notes after them.", "values": {"sites": {"Bi": {"Vzz_1e21_V_per_m2": 69.5, "asymmetry": 0.0, "Vzz_axis": "along c (towards a neighbouring S)", "isotope": "209Bi", "quadrupole_coupling_size_MHz": 709, "highest_NQR_line_MHz": 118}, "Zr": {"Vzz_1e21_V_per_m2": -4.27, "asymmetry": 0.0, "isotope": "91Zr", "quadrupole_coupling_size_MHz": 18.2, "highest_NQR_line_MHz": 5.45}, "S": {"Vzz_1e21_V_per_m2": 5.41, "asymmetry": 0.0, "isotope": "33S", "quadrupole_coupling_size_MHz": 9.08, "highest_NQR_line_MHz": 4.54}}}, "structure": {"cell": {"a": 3.582, "c": 26.416}, "sites": [["Bi", "3a", 0, 0, 0], ["Zr", "3b", 0, 0, 0.5], ["S", "6c", 0, 0, 0.1084]], "relaxed_in": "r²SCAN", "starting_structure": "a calculated one from the Alexandria database"}, "ground_state": {"method": "r²SCAN", "program": "dft", "energy_above_hull_meV_per_atom": 122, "magnetic_order": "none"}, "notes_on_the_results": {"notes": ["By Löwdin's projections, Bi's p orbital along the axis of Vzz holds 0.71 electrons, and the two across it 1.05 each on average. These counts move charge from anions to cations, so they compare only between sites with like neighbours, and to about 0.03 electron. In our tests such counts followed large changes of a gradient, but not always those of about 10%.", "At Zr and S, a coarser mesh of k-points may change the gradient by up to a quarter, or by 0.04 × 10²¹ V/m² where it is small."]}, "run_times": {"this_property": ["r²SCAN single point with electric field gradients, 2 runs (4 atoms, 800 eV cutoff): 16 s (5,488 k-points) and 31 s (12,250 k-points) on 16 vCPUs (AMD EPYC).", "r²SCAN single point (4 atoms, 2,700 k-points): 14 s on 4 vCPUs (AMD EPYC).", "Together these used 13 vCPU-minutes."]}}